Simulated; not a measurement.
{"formula": "Cu4Hf7S16", "space_group": "R3m", "property": "relaxed structure and formation energy", "method": {"name": "r²SCAN", "program": "dft", "known_error": "On compounds other than oxides and halides in our tests, it missed measured formation enthalpies by 0.06 eV per atom and volumes by 1.6% on average. Its competing phases and elements may have used any of our builds. Put on one zero, their energies agreed within 0.13 meV per atom in nine of ten, but about one magnetic run in fifty ended in another state."}, "notes": ["A learned potential took the relaxation's first steps, and DFT finished it. No distortion of lower symmetry was looked for, except any that an order of spins or orbitals brings, so the crystal may be unstable against one.", "The values with spin–orbit coupling rest on a further run, with no atom moved. All the others leave it out.", "The hull is built from a list of measured and predicted phases of these elements, in the same method. Most of those were relaxed by a learned potential and then loosely by DFT, which in a few left the potential's cell as it was.", "In our tests the cohesive energies of 22 transition metals missed by 0.4 eV per atom on average, and a compound carries its elements' errors in proportion.", "A label such as Cu1 counts that element's sites, in the structure's order.", "The formation energy is relative to fcc Cu, hcp Hf and orthorhombic S₈.", "Our list of phases has no other structure of this formula, so none was compared.", "r²SCAN puts Cu's and Ag's filled d levels too high, so such a compound's gap is typically 0.6 to 1.1 eV too narrow, and can close."], "caution": "Some of these results are doubtful; see the notes after them.", "structure": {"cell": {"a": 7.366, "c": 35.621}, "sites": [["Cu", "3a", 0, 0, 0], ["Cu", "3a", 0, 0, 0.1188], ["Cu", "3a", 0, 0, 0.287], ["Cu", "3a", 0, 0, 0.6202], ["Hf", "3a", 0, 0, 0.81], ["Hf", "9b", 0.1614, 0.8386, 0.3892], ["Hf", "9b", 0.1675, 0.8325, 0.8927], ["S", "3a", 0, 0, 0.1845], ["S", "3a", 0, 0, 0.4305], ["S", "3a", 0, 0, 0.6841], ["S", "3a", 0, 0, 0.9334], ["S", "9b", 0.1601, 0.8399, 0.7656], ["S", "9b", 0.1677, 0.8323, 0.2634], ["S", "9b", 0.1705, 0.8295, 0.0176], ["S", "9b", 0.1742, 0.8258, 0.5175]], "relaxed_in": "r²SCAN", "before_relaxation": {"source": "a guess, made by putting other elements into another crystal's structure, and relaxing or resizing it with learned potentials", "space_group": "R3m", "cell": {"a": 7.359, "c": 35.668}, "sites": [["Cu", "3a", 0, 0, 0], ["Cu", "3a", 0, 0, 0.1199], ["Cu", "3a", 0, 0, 0.2947], ["Cu", "3a", 0, 0, 0.6206], ["Hf", "3a", 0, 0, 0.8109], ["Hf", "9b", 0.1616, 0.8384, 0.3901], ["Hf", "9b", 0.167, 0.833, 0.8937], ["S", "3a", 0, 0, 0.1858], ["S", "3a", 0, 0, 0.4313], ["S", "3a", 0, 0, 0.6852], ["S", "3a", 0, 0, 0.934], ["S", "9b", 0.16, 0.84, 0.7664], ["S", "9b", 0.1661, 0.8339, 0.2651], ["S", "9b", 0.1717, 0.8283, 0.0177], ["S", "9b", 0.1738, 0.8262, 0.5186]]}}, "values": {"formation_energy_eV_per_atom": -1.464, "energy_above_hull_meV_per_atom": 0, "cohesive_energy_eV_per_atom": 5.44, "band_gap_eV": 0.55, "gap_is_direct": true, "least_direct_gap_eV": 0.55, "density_g_per_cm3": 6.0, "volume_Å3_per_atom": 20.66, "magnetic_order": "none", "formation_energy_with_spin_orbit_eV_per_atom": -1.461, "band_gap_with_spin_orbit_eV": 0.54, "least_direct_gap_with_spin_orbit_eV": 0.54, "dimensions_of_bonding": 3, "is_polar": true, "nearest_neighbours_Å": {"Cu–S": 2.26, "Hf–S": 2.48}, "neighbours": {"Cu1 and Cu4": "4 S at 2.26 to 2.37 Å [CuS₄ tetrahedron, angles 106 to 113°]", "Cu2": "4 S (3 at 2.32 and 1 at 2.34 Å) [CuS₄ tetrahedron]", "Cu3": "6 S (3 at 2.30 and 3 at 3.08 Å) and 3 Hf at 3.03 Å [1 more S at 3.65 Å]", "Hf1 and Hf2": "6 S at 2.48 to 2.62 Å [HfS₆ octahedron, angles 85 to 93°]", "Hf3": "6 S (2 at 2.51, 2 at 2.57 and 2 at 2.58 Å) and 1 Cu at 3.03 Å [HfS₆ octahedron, angles 87 to 95°]", "S1, S3, S4 and S5": "1 Cu at 2.28 to 2.37 Å and 3 Hf at 2.58 to 2.62 Å", "S2 and S8": "3 Hf at 2.50 to 2.57 Å", "S6": "2 Cu at 2.27 and 2.30 Å and 2 Hf at 2.51 Å", "S7": "2 Cu at 2.26 and 3.08 Å and 2 Hf at 2.48 Å"}, "shortest_distances_of_other_pairs_Å": {"Hf–Hf": 3.57}, "lowest_mixture_of_other_formulas": [{"formula": "HfS2", "space_group": "P-3m1", "share_of_atoms": 0.556, "formation_energy_eV_per_atom": -1.804, "structure_is_from": "the Materials Project"}, {"formula": "Cu2HfS3", "space_group": "P2_1/m", "share_of_atoms": 0.444, "formation_energy_eV_per_atom": -1.026, "structure_is_by_analogy": true}], "energy_above_that_mixture_meV_per_atom": -5}, "notes_on_the_results": {"notes": ["With a gap as narrow as this crystal's, r²SCAN can put the wrong valley lowest, as it does in Ge.", "Through their 4 S, Cu1 and Cu4 each share corners with 3 Cu (Cu–S–Cu 116 to 137°) and 9 Hf. Through its 4 S, Cu2 shares corners with 12 Hf. Through its 6 S, Cu3 shares edges with 6 Hf, and corners with 6 Cu (Cu–S–Cu 116 to 137°). Through its 6 S, Hf1 shares edges with 6 Hf, and corners with 3 Cu. Through its 6 S, Hf2 shares edges with 1 Cu and 5 Hf, and corners with 5 Cu. Through its 6 S, Hf3 shares edges with 1 Cu and 5 Hf, and corners with 4 Cu.", "No moments survive from a start with parallel spins.", "The band gap is direct, at Γ."]}, "run_times": {"relaxation_and_ground_state": ["The learned potential PET-MAD, first guess at the structure, which DFT may not use (27 atoms): 14 s on 4 vCPUs (AMD EPYC).", "r²SCAN single point, 2 runs (27 atoms, 25 k-points): 23 s and 44 s (spin-polarised) on 4 vCPUs (AMD EPYC).", "r²SCAN single point, 2 runs (27 atoms): 24 s (128 k-points) and 25 s (108 k-points) on 16 vCPUs (AMD EPYC).", "r²SCAN relaxation (27 atoms, 32 k-points, 7 steps): 25 s on 16 vCPUs (AMD EPYC).", "r²SCAN single point with band energies, 2 runs (27 atoms, 49 k-points): 18 s (bands at 15 k-points) and 37 s (bands at 46 k-points) on 16 vCPUs (AMD EPYC).", "r²SCAN+SOC single point with band energies (27 atoms, 25 k-points, bands at 9 k-points): 44 s on 16 vCPUs (AMD EPYC).", "Together these used 52 vCPU-minutes."]}}